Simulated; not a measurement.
{"formula": "C2H5Cl", "space_group": "P2_1/c", "property": "orbital make-up of the electronic states", "method": {"name": "r²SCAN+rVV10, with Löwdin's projections of the states", "program": "our DFT code", "known_error": "In our tests on 61 crystals, our DFT code and VASP agreed within 0.05 eV on a centre and 1 point on a share nine times in ten, but another choice of orbitals often changes a share by 10 to 60% of itself, and typically moves a centre by 0.1 eV, or by 0.3 for an early metal's d and 0.7 for a metal's p."}, "notes": ["Our DFT code projects the states on free atoms' orbitals, made orthogonal by Löwdin's method, and our own script averages over energy, so counts and shares are approximate.", "A shell's centre is the mean energy of the middle 80% of its filled states, over all its element's atoms, and its marks are the means around their 10% and 90% points. Its count includes its share of the bonds, so a formally empty shell has one too.", "Energies are from the valence-band top, and states are counted down to −12 eV, or −17 for C 2p and Cl 3p. A shell may have gaps between its marks, so its centre is a mean and needn't be a level. Weight in a distant band can pull a mark far out, and the centre too.", "The shares of the highest filled and the lowest empty state are means over any states that are degenerate with them. Those within 0.3 eV can differ, since a flatter band nearby can outweigh that state.", "The rest of the states lies in shells that aren't named, such as most elements' outer s, or in no orbital, as between the atoms.", "The remaining notes are on the crystal's structure and ground state.", "In a crystal of molecules, the gap in r²SCAN+rVV10 was typically 35 to 45% narrower than by G₀W₀ in our tests."], "structure": {"cell": {"a": 5.221, "b": 9.58, "c": 7.629, "beta": 123.09}, "sites": [["C", "4e", 0.0109, 0.2447, 0.1648], ["C", "4e", 0.2017, 0.1323, 0.7912], ["H", "4e", 0.0638, 0.0473, 0.7915], ["H", "4e", 0.1017, 0.7019, 0.2613], ["H", "4e", 0.1646, 0.7241, 0.9943], ["H", "4e", 0.152, 0.1629, 0.1598], ["H", "4e", 0.3777, 0.1604, 0.9513], ["Cl", "4e", 0.4059, 0.059, 0.6814]], "relaxed_in": "r²SCAN+rVV10", "starting_structure": "a measured one from the Crystallography Open Database"}, "values": {"filled_shells": {"C 2p": {"electrons_per_atom": 3.3, "centre_eV": null, "lower_mark_eV": null, "upper_mark_eV": -1.7}, "H 1s": {"electrons_per_atom": 0.7, "centre_eV": -3.92, "lower_mark_eV": -8.9, "upper_mark_eV": -1.4}, "Cl 3p": {"electrons_per_atom": 5.2, "centre_eV": -1.29, "lower_mark_eV": -4.7, "upper_mark_eV": -0.2}}, "shares_within_0.3_eV_of_the_valence_band_top_percent": {"Cl 3p": 82, "C 2p": 10, "H 1s": 7, "the rest": 1}, "shares_within_0.3_eV_of_the_conduction_band_bottom_percent": {"C 2p": 37, "Cl 3p": 25, "H 1s": 7, "the rest": 31}, "shares_of_the_highest_filled_state_percent": {"Cl 3p": 80, "H 1s": 10, "C 2p": 9, "the rest": 1}, "shares_of_the_lowest_empty_state_percent": {"C 2p": 31, "Cl 3p": 27, "H 1s": 7, "the rest": 36}}, "ground_state": {"method": "r²SCAN+rVV10", "program": "our DFT code", "energy_above_hull_meV_per_atom": 45, "magnetic_order": "none"}, "notes_on_the_results": {"notes": ["Part of C 2p lies far down, among the s bands, which pull its lower mark down to −7.9 eV, and can pull its centre too, which comes out at −3.73 eV, so neither is given as a value.", "The remaining notes are on the crystal's structure and ground state.", "Its volume ends 10% smaller than in the measured structure from which it began. The calculation leaves out thermal and zero-point expansion."]}, "run_times": {"this_property": ["Our DFT code, r²SCAN+rVV10 single point with density of states (32 atoms, 60 k-points, 594-point k-mesh for the density of states): 23 s on 16 vCPUs (AMD EPYC)."]}}